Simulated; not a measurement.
{"series": "A radical breaks one of a surface atom's bonds (the etchant: H; the atom's end groups: F₂; the atom's bonds to the solid: 2; the atom that the radical attacks: the reacting one; the earlier steps: 1 × F₂; the kind of bond: one to the solid)", "what_changes": "the surface and its site, and where an atom has unlike bonds the one that breaks", "about": "These values are gathered from the members' own records, and the series may have further members that aren't given here. A pair of members is compared in the methods that have both. The methods disagree on it if two put it in opposite orders, each by more than any stated margin, and it's otherwise too close to tell if one is within that margin. Signs are counted likewise. A percentage is null where the mean size is within the margin. Agreement between methods doesn't show that they're right.", "quantities": [{"quantity": "the largest rise on the whole way from the reactants to the products, any desorption included, in eV", "methods_and_checks": [{"for": ["Ge(100)-(2×1), with one F on each dimer atom; site 1; (*Ge)₂GeF₂; bond to *Ge (a back bond)", "Ge(111), with one F on each top Ge atom; site 1; (*Ge)₂GeF₂; bond to *Ge (a back bond)", "Si(110), with one F on each top Si atom; site 1; (*Si)(*SiF)SiF₂; bond to *SiF (a chain bond)", "Si₀.₅Ge₀.₅(100)-(2×1), with one F on each dimer atom; site 2; (*Ge)(*Si)SiF₂; bond to *Si (a back bond)", "Si₀.₅Ge₀.₅(100)-(2×1), with one F on each dimer atom; site 5; (*Ge)(*Si)GeF₂; bond to *Ge (a back bond)", "Si₀.₅Ge₀.₅(100)-(2×1), with one F on each dimer atom; site 6; (*Si)₂SiF₂; bond to *Si (a back bond)"], "about": "Plane-wave PAW DFT on slabs in VASP 6.6.1, with no zero-point terms. A learned potential proposed the structures, r²SCAN+rVV10 converged them, and any other method is a single point on those. For five abstractions of H from silanes and germane by H or Br atoms in the gas, whose measured activation energies are 0.03 to 0.22 eV, r²SCAN+rVV10 and HSE06-D3(BJ) gave no barrier, and CCSD(T) on r²SCAN+rVV10's paths was 67% too low, so all missed our mark. The highest step of one atom's removal didn't predict the measured activation energies of eight whole etches of Si and SiO₂, and missed our mark. Three of those, all by halogens or their atoms, had a stage for which no path to a stable product was found, and the other five were off by 0.8 eV on average (about 80%). These checks, and any counts of repeated searches, are from calculations in our DFT code, another code. The quickest 26 of 28 steps that were searched afresh in both codes had the same sort of outcome, though in one a search found only a part of the path. Their r²SCAN+rVV10 barriers and other energies differed by a mean 0.018 eV (under 2%), and by at most 0.05 eV but for two reaction energies (0.13 and 0.28 eV), whose searches probably found different products. The other 2 weren't compared. RPBE has no dispersion term, so can put a state that dispersion binds, as it does a large adsorbed molecule, far too high. The methods' agreement is therefore also counted without it. A value “on a cluster” is a hybrid's on the slab, corrected to the named method on a cluster that is cut from it, and so isn't independent of that hybrid's."}, {"for": ["Si(110), with one F on each top Si atom; site 1; (*Si)(*SiF)SiF₂; bond to *Si (a back bond)", "Si₀.₅Ge₀.₅(100)-(2×1), with one F on each dimer atom; site 5; (*Ge)(*Si)GeF₂; bond to *Si (a back bond)"], "about": "Plane-wave PAW DFT on slabs in VASP 6.6.1, with no zero-point terms. A learned potential proposed the structures, r²SCAN+rVV10 converged them, and any other method is a single point on those. For five abstractions of H from silanes and germane by H or Br atoms in the gas, whose measured activation energies are 0.03 to 0.22 eV, r²SCAN+rVV10 and HSE06-D3(BJ) gave no barrier, and CCSD(T) on r²SCAN+rVV10's paths was 67% too low, so all missed our mark. The highest step of one atom's removal didn't predict the measured activation energies of eight whole etches of Si and SiO₂, and missed our mark. Three of those, all by halogens or their atoms, had a stage for which no path to a stable product was found, and the other five were off by 0.8 eV on average (about 80%). These checks, and any counts of repeated searches, are from calculations in our DFT code, another code. The quickest 26 of 28 steps that were searched afresh in both codes had the same sort of outcome, though in one a search found only a part of the path. Their r²SCAN+rVV10 barriers and other energies differed by a mean 0.018 eV (under 2%), and by at most 0.05 eV but for two reaction energies (0.13 and 0.28 eV), whose searches probably found different products. The other 2 weren't compared. RPBE has no dispersion term, so can put a state that dispersion binds, as it does a large adsorbed molecule, far too high. The methods' agreement is therefore also counted without it."}], "members": [{"member": "Ge(100)-(2×1), with one F on each dimer atom; site 1; (*Ge)₂GeF₂; bond to *Ge (a back bond)", "note": "No saddle was found. Its own record lists a doubt. Its path was found by leading the etchant in along one line, and a free one may react elsewhere first.", "r²SCAN+rVV10": 0.0}, {"member": "Ge(111), with one F on each top Ge atom; site 1; (*Ge)₂GeF₂; bond to *Ge (a back bond)", "note": "No saddle was found. Its own record lists a doubt. A search for the etchant's first reaction there has a record of its own. In the surface before the step F74 lies 1.8 Å under Ge46, where it may not get directly from the gas. Its path was found by leading the etchant in along one line, and a free one may react elsewhere first.", "r²SCAN+rVV10": 0.0}, {"member": "Si(110), with one F on each top Si atom; site 1; (*Si)(*SiF)SiF₂; bond to *Si (a back bond)", "note": "No path was found. A search for the etchant's first reaction there has a record of its own. Earlier steps pressed their atoms into a tight place, and the value includes the relief of any strain there. In r²SCAN+rVV10 a rough line to a product, with no converged saddle, rose by 0.20 eV, before any desorption."}, {"member": "Si(110), with one F on each top Si atom; site 1; (*Si)(*SiF)SiF₂; bond to *SiF (a chain bond)", "note": "No saddle was found. Its own record lists a doubt. Earlier steps pressed their atoms into a tight place, and the value includes the relief of any strain there.", "r²SCAN+rVV10": 0.0}, {"member": "Si₀.₅Ge₀.₅(100)-(2×1), with one F on each dimer atom; site 2; (*Ge)(*Si)SiF₂; bond to *Si (a back bond)", "note": "No saddle was found. Its own record lists a doubt. Its path was found by leading the etchant in along one line, and a free one may react elsewhere first.", "r²SCAN+rVV10": 0.0}, {"member": "Si₀.₅Ge₀.₅(100)-(2×1), with one F on each dimer atom; site 5; (*Ge)(*Si)GeF₂; bond to *Ge (a back bond)", "note": "No saddle was found. Its own record lists a doubt. Its path was found by leading the etchant in along one line, and a free one may react elsewhere first.", "r²SCAN+rVV10": 0.0}, {"member": "Si₀.₅Ge₀.₅(100)-(2×1), with one F on each dimer atom; site 5; (*Ge)(*Si)GeF₂; bond to *Si (a back bond)", "note": "No path was found."}, {"member": "Si₀.₅Ge₀.₅(100)-(2×1), with one F on each dimer atom; site 6; (*Si)₂SiF₂; bond to *Si (a back bond)", "note": "No saddle was found. Its own record lists a doubt. Its path was found by leading the etchant in along one line, and a free one may react elsewhere first.", "r²SCAN+rVV10": 0.0}]}, {"quantity": "the reaction energy, in eV", "methods_and_checks": [{"for": ["Ge(100)-(2×1), with one F on each dimer atom; site 1; (*Ge)₂GeF₂; bond to *Ge (a back bond)", "Ge(111), with one F on each top Ge atom; site 1; (*Ge)₂GeF₂; bond to *Ge (a back bond)", "Si(110), with one F on each top Si atom; site 1; (*Si)(*SiF)SiF₂; bond to *SiF (a chain bond)", "Si₀.₅Ge₀.₅(100)-(2×1), with one F on each dimer atom; site 2; (*Ge)(*Si)SiF₂; bond to *Si (a back bond)", "Si₀.₅Ge₀.₅(100)-(2×1), with one F on each dimer atom; site 5; (*Ge)(*Si)GeF₂; bond to *Ge (a back bond)", "Si₀.₅Ge₀.₅(100)-(2×1), with one F on each dimer atom; site 6; (*Si)₂SiF₂; bond to *Si (a back bond)"], "about": "Plane-wave PAW DFT on slabs in VASP 6.6.1, with no zero-point terms. A learned potential proposed the structures, r²SCAN+rVV10 converged them, and any other method is a single point on those. For five abstractions of H from silanes and germane by H or Br atoms in the gas, whose measured activation energies are 0.03 to 0.22 eV, r²SCAN+rVV10 and HSE06-D3(BJ) gave no barrier, and CCSD(T) on r²SCAN+rVV10's paths was 67% too low, so all missed our mark. The highest step of one atom's removal didn't predict the measured activation energies of eight whole etches of Si and SiO₂, and missed our mark. Three of those, all by halogens or their atoms, had a stage for which no path to a stable product was found, and the other five were off by 0.8 eV on average (about 80%). These checks, and any counts of repeated searches, are from calculations in our DFT code, another code. The quickest 26 of 28 steps that were searched afresh in both codes had the same sort of outcome, though in one a search found only a part of the path. Their r²SCAN+rVV10 barriers and other energies differed by a mean 0.018 eV (under 2%), and by at most 0.05 eV but for two reaction energies (0.13 and 0.28 eV), whose searches probably found different products. The other 2 weren't compared. RPBE has no dispersion term, so can put a state that dispersion binds, as it does a large adsorbed molecule, far too high. The methods' agreement is therefore also counted without it. A value “on a cluster” is a hybrid's on the slab, corrected to the named method on a cluster that is cut from it, and so isn't independent of that hybrid's."}, {"for": ["Si(110), with one F on each top Si atom; site 1; (*Si)(*SiF)SiF₂; bond to *Si (a back bond)", "Si₀.₅Ge₀.₅(100)-(2×1), with one F on each dimer atom; site 5; (*Ge)(*Si)GeF₂; bond to *Si (a back bond)"], "about": "Plane-wave PAW DFT on slabs in VASP 6.6.1, with no zero-point terms. A learned potential proposed the structures, r²SCAN+rVV10 converged them, and any other method is a single point on those. For five abstractions of H from silanes and germane by H or Br atoms in the gas, whose measured activation energies are 0.03 to 0.22 eV, r²SCAN+rVV10 and HSE06-D3(BJ) gave no barrier, and CCSD(T) on r²SCAN+rVV10's paths was 67% too low, so all missed our mark. The highest step of one atom's removal didn't predict the measured activation energies of eight whole etches of Si and SiO₂, and missed our mark. Three of those, all by halogens or their atoms, had a stage for which no path to a stable product was found, and the other five were off by 0.8 eV on average (about 80%). These checks, and any counts of repeated searches, are from calculations in our DFT code, another code. The quickest 26 of 28 steps that were searched afresh in both codes had the same sort of outcome, though in one a search found only a part of the path. Their r²SCAN+rVV10 barriers and other energies differed by a mean 0.018 eV (under 2%), and by at most 0.05 eV but for two reaction energies (0.13 and 0.28 eV), whose searches probably found different products. The other 2 weren't compared. RPBE has no dispersion term, so can put a state that dispersion binds, as it does a large adsorbed molecule, far too high. The methods' agreement is therefore also counted without it."}], "members": [{"member": "Ge(100)-(2×1), with one F on each dimer atom; site 1; (*Ge)₂GeF₂; bond to *Ge (a back bond)", "note": "Its own record lists a doubt. It's to the lowest product found. The path's own is -1.37 eV in r²SCAN+rVV10.", "r²SCAN+rVV10": -1.44, "HSE06-D3(BJ)": -1.31, "rev-vdW-DF2": -1.58, "RPBE": -1.4}, {"member": "Ge(111), with one F on each top Ge atom; site 1; (*Ge)₂GeF₂; bond to *Ge (a back bond)", "note": "Its own record lists a doubt. A search for the etchant's first reaction there has a record of its own. In the surface before the step F74 lies 1.8 Å under Ge46, where it may not get directly from the gas. It's to the lowest product found. The path's own is -1.39 eV in r²SCAN+rVV10.", "r²SCAN+rVV10": -1.59, "HSE06-D3(BJ)": -1.48, "rev-vdW-DF2": -1.73, "RPBE": -1.55}, {"member": "Si(110), with one F on each top Si atom; site 1; (*Si)(*SiF)SiF₂; bond to *Si (a back bond)", "note": "Its own record lists a doubt. A search for the etchant's first reaction there has a record of its own. Earlier steps pressed their atoms into a tight place, and the value includes the relief of any strain there.", "r²SCAN+rVV10": -1.92, "HSE06-D3(BJ)": -1.93, "rev-vdW-DF2": -2.05, "RPBE": -2.29}, {"member": "Si(110), with one F on each top Si atom; site 1; (*Si)(*SiF)SiF₂; bond to *SiF (a chain bond)", "note": "Its own record lists a doubt. Earlier steps pressed their atoms into a tight place, and the value includes the relief of any strain there.", "r²SCAN+rVV10": -1.31, "CCSD(T) on a cluster": -1.26, "HSE06-D3(BJ)": -1.26, "rev-vdW-DF2": -1.35, "RPBE": -1.0, "ωB97M-V on a cluster": -1.28}, {"member": "Si₀.₅Ge₀.₅(100)-(2×1), with one F on each dimer atom; site 2; (*Ge)(*Si)SiF₂; bond to *Si (a back bond)", "note": "Its own record lists a doubt.", "r²SCAN+rVV10": -1.36, "HSE06-D3(BJ)": -1.26, "rev-vdW-DF2": -1.47, "RPBE": -1.32, "ωB97M-V on a cluster": -1.35}, {"member": "Si₀.₅Ge₀.₅(100)-(2×1), with one F on each dimer atom; site 5; (*Ge)(*Si)GeF₂; bond to *Ge (a back bond)", "note": "Its own record lists a doubt. It's to the lowest product found. The path's own is -1.07 eV in r²SCAN+rVV10.", "r²SCAN+rVV10": -1.34, "HSE06-D3(BJ)": -1.2, "rev-vdW-DF2": -1.44, "RPBE": -1.21}, {"member": "Si₀.₅Ge₀.₅(100)-(2×1), with one F on each dimer atom; site 5; (*Ge)(*Si)GeF₂; bond to *Si (a back bond)", "note": "Its own record lists a doubt. It's to the lowest product found. The first search's own product lies 0.24 eV lower in r²SCAN+rVV10, but is clearly another equation's.", "r²SCAN+rVV10": -1.29, "HSE06-D3(BJ)": -1.19, "rev-vdW-DF2": -1.41, "RPBE": -1.22}, {"member": "Si₀.₅Ge₀.₅(100)-(2×1), with one F on each dimer atom; site 6; (*Si)₂SiF₂; bond to *Si (a back bond)", "note": "Its own record lists a doubt. It's to the lowest product found. The path's own is -1.29 eV in r²SCAN+rVV10.", "r²SCAN+rVV10": -1.36, "HSE06-D3(BJ)": -1.26, "rev-vdW-DF2": -1.47, "RPBE": -1.32}], "agreement": {"margin": 0.03, "all methods but RPBE and CCSD(T) on a cluster and ωB97M-V on a cluster": {"on_each_member's_sign": {"agree": 8, "disagree": 0}, "on_each_pair's_order": {"agree": 20, "disagree": 2, "too_close_to_tell": 6}}, "all methods": {"on_each_member's_sign": {"agree": 8, "disagree": 0}, "on_each_pair's_order": {"agree": 20, "disagree": 2, "too_close_to_tell": 6}}, "HSE06-D3(BJ) against r²SCAN+rVV10": {"on_each_member's_sign": {"agree": 8, "disagree": 0}, "on_each_pair's_order": {"agree": 20, "disagree": 0, "too_close_to_tell": 8}, "mean_difference": 0.09, "mean_absolute_difference_as_percent_of_the_mean_size": 6.4, "mean_absolute_difference_in_changes_between_members_as_percent_of_their_mean_size": 24.2}, "rev-vdW-DF2 against r²SCAN+rVV10": {"on_each_member's_sign": {"agree": 8, "disagree": 0}, "on_each_pair's_order": {"agree": 22, "disagree": 0, "too_close_to_tell": 6}, "mean_difference": -0.111, "mean_absolute_difference_as_percent_of_the_mean_size": 7.7, "mean_absolute_difference_in_changes_between_members_as_percent_of_their_mean_size": 15.9}, "RPBE against r²SCAN+rVV10": {"on_each_member's_sign": {"agree": 8, "disagree": 0}, "on_each_pair's_order": {"agree": 22, "disagree": 0, "too_close_to_tell": 6}, "mean_difference": 0.0375, "mean_absolute_difference_as_percent_of_the_mean_size": 9.0, "mean_absolute_difference_in_changes_between_members_as_percent_of_their_mean_size": 86.7}, "ωB97M-V on a cluster against r²SCAN+rVV10": {"on_each_member's_sign": {"agree": 2, "disagree": 0}, "on_each_pair's_order": {"agree": 1, "disagree": 0}, "mean_difference": 0.02, "mean_absolute_difference_as_percent_of_the_mean_size": 1.5, "mean_absolute_difference_in_changes_between_members_as_percent_of_their_mean_size": 40.0}}}]}